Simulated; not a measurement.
{"formula": "RbFe(SO4)2", "space_group": "P-3", "property": "lattice thermal conductivity", "of": {"temperature_K": 300}, "method": {"name": "the phonons' Boltzmann equation with three-phonon, four-phonon and isotope scattering but none by spins, and wave-like tunnelling between branches, on forces from r²SCAN+U", "program": "The DFT code, and phono3py 4.13, with our own scripts for the force constants, the four-phonon rates and the isotopes' scattering", "known_error": "In our test of r²SCAN near 300 K on 44 crystals that are bonded in three dimensions, it lay typically 13% above single crystals' measured values and 50% above polycrystals', and one in ten was off by a factor of 2. None of those was a metal or a magnet, or held hydrogen. Our first tests had four-phonon rates from the quartic constants alone. With this record's method, on r²SCAN's or r²SCAN+rVV10's forces from the DFT code, 68 crystals' conductivities near 300 K lay a median of 12% above their measured values, and missed them by a factor of 1.3 on average. Most of those have no molecular ion."}, "notes": ["The crystal is taken as perfectly ordered, and any mixing of its elements on one kind of site, as in a solid solution, would usually lower the conductivity, and greatly if their masses differ widely.", "The conductivity is a mean over directions, for the perfect lattice as it is at 0 K, whether or not that survives to this temperature.", "The force constants were fitted to the forces in 58 randomly displaced supercells, with Born charges found by perturbation theory with PBEsol+U, on the crystal as relaxed in that, with a U of 3.5 eV on Fe.", "The strongest bonds set the cubic forces' share, which says little of a loosely held atom.", "The carriers' medians are weighted by the heat that each mode carries, and that of the free path needn't be the product of the other two. These medians follow whichever modes still carry the heat, so more scattering can raise them.", "The carriers' speed along a direction is only its part that way, and the figures that name no direction are of the mean.", "Branches are counted from the lowest at each wavevector.", "The phonons' mesh has 847 wavevectors, and a listed mode's share of the heat is that of all its equivalent wavevectors together. The modes nearest Γ also stand for the longer waves that the mesh misses, so their shares, and those of the lowest frequencies, depend on the mesh. The four-phonon rates are sampled at random, so the lifetime and share of a mode that is scattered mostly that way can be far off.", "Tunnelling between branches is in the conductivity, and is left out of the shares of the heat and of the medians.", "An element's sites are numbered in the order in which the structure lists them.", "The heat capacity and the diffusivity too are the vibrations' alone.", "Wavevectors q are in the reciprocal axes of the conventional cell.", "The remaining notes are on the crystal's structure and ground state.", "In our tests on oxides, the gap in r²SCAN with a U missed measured ones by 0.5 eV on average, and was about as often too wide as too narrow.", "r²SCAN+U can choose the wrong magnetic order, or give one to a crystal that really has none."], "values": {"conductivity_W_per_m_K": 1.9, "conductivity_by_axis_W_per_m_K": {"a": 2.4, "b": 2.4, "c": 0.76}, "isotopically_pure_conductivity_W_per_m_K": 1.9, "conductivity_in_100_nm_grains_W_per_m_K": 1.6, "conductivity_by_axis_within_one_100_nm_grain_W_per_m_K": {"a": 2.0, "b": 2.0, "c": 0.63}, "frequency_below_which_heat_is_carried_in_100_nm_grains_cm-1": {"50%": 74, "90%": 289}, "percent_of_heat_by_the_lowest_three_branches_in_100_nm_grains": 49, "lattice_thermal_diffusivity_mm2_per_s": 0.98, "isochoric_heat_capacity_MJ_per_m3_K": 1.93, "heat_carriers": {"median_free_path_nm": 5.7, "median_speed_km_per_s": 2.4, "median_lifetime_ps": 2.5, "percent_of_heat_capacity_that_carries_half_the_heat": 2.2}, "heat_carriers_along_the_best_direction": {"median_speed_km_per_s": 1.9, "median_lifetime_ps": 2.2, "percent_of_heat_capacity_that_carries_half_the_heat": 1.6}, "heat_carriers_along_the_worst_direction": {"median_speed_km_per_s": 1.6, "median_lifetime_ps": 5.0, "percent_of_heat_capacity_that_carries_half_the_heat": 0.37}, "frequency_below_which_heat_is_carried_cm-1": {"50%": 56, "90%": 265}, "percent_of_heat_by_frequency_cm-1": {"0 to 50": 45, "50 to 100": 23, "100 to 150": 11, "150 to 200": 8, "200 to 250": 2, "250 to 300": 4, "300 to 350": 3, "over 350": 5}, "percent_of_heat_by_branch": {"1": 15, "2": 21, "3": 21, "4": 4, "5": 9, "6": 6, "7 to 36": 24}, "modes_that_carry_the_most_heat": [{"branch": 2, "at": "q = (1/11, 0, 0)", "equivalent_wavevectors": 6, "frequency_cm-1": 23, "speed_km_per_s": 3.0, "lifetime_ps": 45, "percent_of_heat": 8.2}, {"branch": 3, "at": "q = (1/11, 0, 0)", "equivalent_wavevectors": 6, "frequency_cm-1": 34, "speed_km_per_s": 4.5, "lifetime_ps": 18, "percent_of_heat": 7.4}, {"branch": 3, "at": "q = (1/11, 0, 1/7)", "equivalent_wavevectors": 6, "frequency_cm-1": 40, "speed_km_per_s": 4.2, "lifetime_ps": 7.3, "percent_of_heat": 2.1}, {"branch": 3, "at": "q = (0, 0, 1/7)", "equivalent_wavevectors": 2, "frequency_cm-1": 18, "speed_km_per_s": 3.1, "lifetime_ps": 40, "percent_of_heat": 2.0}, {"branch": 2, "at": "q = (0, 1/11, 1/7)", "equivalent_wavevectors": 6, "frequency_cm-1": 27, "speed_km_per_s": 2.8, "lifetime_ps": 14, "percent_of_heat": 1.8}, {"branch": 3, "at": "q = (0, 1/11, 1/7)", "equivalent_wavevectors": 6, "frequency_cm-1": 40, "speed_km_per_s": 4.4, "lifetime_ps": 5.5, "percent_of_heat": 1.7}, {"branch": 1, "at": "q = (1/11, 0, 0)", "equivalent_wavevectors": 6, "frequency_cm-1": 19, "speed_km_per_s": 2.6, "lifetime_ps": 12, "percent_of_heat": 1.6}, {"branch": 1, "at": "q = (0, 1/11, 1/7)", "equivalent_wavevectors": 6, "frequency_cm-1": 19, "speed_km_per_s": 1.9, "lifetime_ps": 24, "percent_of_heat": 1.5}], "heat_capacity_weighted_anharmonic_linewidth_percent_of_frequency": 3.2, "cubic_forces_at_classical_thermal_displacements_percent_of_harmonic": 14, "four_phonon_percent_of_heat_carrying_phonons_scattering": 17, "tunnelling_percent_of_conductivity": 11}, "structure": {"cell": {"a": 4.871, "c": 8.328}, "sites": [["Rb", "1a", 0, 0, 0], ["Fe", "1b", 0, 0, 0.5], ["S", "2d", "1/3", "2/3", 0.2964], ["O", "2d", "1/3", "2/3", 0.1222], ["O", "6g", 0.0703, 0.36, 0.3569]], "relaxed_in": "r²SCAN+U (U = 2.5 eV on Fe)", "starting_structure": "a calculated one from the Materials Cloud three-dimensional crystals database, as copied in the data set Massive Atomic Diversity"}, "ground_state": {"method": "r²SCAN+U", "program": "dft", "energy_above_hull_meV_per_atom": 0, "magnetic_order": "antiferromagnetic"}, "notes_on_the_results": {"notes": ["The isotopes' scattering is by Tamura's formula, with each atom's density of modes from our own sum over 27,777 wavevectors, in place of phono3py's widths.", "The four-phonon rates are our own sum of the golden rule. Beside the quartic constants, their amplitude has the cubic ones in second order, which cancel much of the quartic term where stiff bonds swing.", "Resonances, which the three-phonon rates already count, are subtracted from the four-phonon ones, and a rate that then falls below zero is set to zero.", "The forces are those of the antiferromagnetic state that was calculated, at 0 K. Its spins then have less symmetry than the crystal, so the fit averages the force constants over their domains, and misses the harmonic forces by 0.7%. Heat that the spins carry is left out, and so is their scattering of phonons. That scattering would lower the lattice's part, above all where the spins are disordered. In our test at 300 K, MnF₂, MnO and MnTe, and NiO and Fe₂O₃ with a U, came out at 0.7 to 1.4 times their measured conductivities, but Cr₂O₃ at 3.4 times.", "The conductivity would be 19% higher without four-phonon scattering, and unchanged in the relaxation-time approximation.", "Our own correction for the longest sound waves, which phono3py's mesh samples poorly, gives 11% of the conductivity.", "The grains' walls are taken to scatter every phonon. The conductivity in grains includes 0.22 W/(m K) of tunnelling, which was calculated again with the walls' scattering added to the modes' widths. The values by axis within one grain include tunnelling.", "Tunnelling isn't calculated again for the mean values without four-phonon scattering and with one isotope of each element, but is held at 0.22 W/(m K).", "By the fitted force constants, the lowest optical mode at Γ is 73 cm⁻¹, moving the atoms mostly perpendicular to c, with 67% of its kinetic energy on Rb and 21% on O (21% on O2); and the lowest mode of the waves that double the cell, at A, is 43 cm⁻¹, moving the atoms mostly perpendicular to c, with 52% of its kinetic energy on O (46% on O2), 24% on S and 24% on Fe. A mode can be low because its atoms are heavy, so these shares needn't show which atom is held most loosely.", "A separate calculation of its harmonic spectrum, by frozen waves, found no imaginary mode at its own wavevectors."]}, "run_times": {"this_property": ["Drawing of randomly displaced supercells: 3 s on 4 vCPUs (AMD EPYC).", "r²SCAN+U single point, 62 runs (spin-polarised): from 11 s (72 atoms, 3 k-points) to 38 s (120 atoms, 4 k-points) on 16 vCPUs (AMD EPYC), summing to 23 min.", "PBEsol+U single point (24 atoms, 24 k-points, spin-polarised): 19 s on 4 vCPUs (AMD EPYC).", "PBEsol+U single point (24 atoms, 128 k-points, spin-polarised): 14 s on 16 vCPUs (AMD EPYC).", "PBEsol+U relaxation (24 atoms, 24 k-points, spin-polarised, 6 steps): 14 s on 16 vCPUs (AMD EPYC).", "PBEsol+U single point with band energies, 2 runs (24 atoms, 128 k-points, spin-polarised): 19 s (bands at 14 k-points) and 28 s (bands at 110 k-points) on 16 vCPUs (AMD EPYC).", "PBEsol+U DFPT permittivity and Born charges with their ground state (24 atoms, 48 k-points, further k-points of its own for the field's response, spin-polarised): 50 s on 16 vCPUs (AMD EPYC).", "phono3py and our own script, phonon Boltzmann transport with three-phonon scattering and randomly sampled four-phonon processes, after a fit of force constants to given forces (12 atoms, 847 three-phonon q-points): 13 min on 16 vCPUs (AMD EPYC).", "Together these used 10 vCPU-hours."]}}